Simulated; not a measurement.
{"formula": "Mg2InAl", "space_group": "I4/mmm", "property": "electric field gradients and quadrupole couplings", "method": {"name": "r²SCAN", "program": "dft", "known_error": "In our tests on 74 crystals, 83 quadrupole couplings of various elements lay typically 10% from the measured ones, and within 25% four times in five, though small ones can be far off."}, "notes": ["The gradients are for atoms at rest. Vzz is the tensor's principal value of largest size. A coupling is the size of eQVzz/h, for the isotope's tabulated quadrupole moment Q (Stone, IAEA, INDC(NDS)-0833, 2021).", "Spin–orbit coupling is left out, which can move the gradients at and beside In. In our tests it moved some heavy elements' by next to nothing, and Bi's in Bi₂Se₃ by over half."], "caution": "Some of these results are doubtful; see the notes after them.", "values": {"sites": {"Mg": {"Vzz_1e21_V_per_m2": 0.02}, "In": {"Vzz_1e21_V_per_m2": -1.66, "asymmetry": 0.0, "isotope": "115In", "quadrupole_coupling_size_MHz": 31.0, "highest_NQR_line_MHz": 5.16}, "Al": {"Vzz_1e21_V_per_m2": -0.96, "asymmetry": 0.0, "Vzz_axis": "along c", "isotope": "27Al", "quadrupole_coupling_size_MHz": 3.41, "highest_NQR_line_MHz": 1.02}}}, "structure": {"cell": {"a": 4.376, "c": 8.654}, "sites": [["Mg", "4d", 0, 0.5, 0.25], ["In", "2a", 0, 0, 0], ["Al", "2b", 0, 0, 0.5]], "relaxed_in": "r²SCAN", "starting_structure": "a calculated one from the Alexandria database"}, "ground_state": {"method": "r²SCAN", "program": "dft", "energy_above_hull_meV_per_atom": 52, "magnetic_order": "none"}, "notes_on_the_results": {"notes": ["By Löwdin's projections, Al's p orbital along the axis of Vzz holds 1.13 electrons, and the two across it 0.82 each on average. These counts move charge from anions to cations, so they compare only between sites with like neighbours, and to about 0.03 electron. In our tests such counts followed large changes of a gradient, but not always those of about 10%.", "At Mg and In, a coarser mesh of k-points may change the gradient by up to a quarter, or by 0.04 × 10²¹ V/m² where it is small.", "At Mg the asymmetry comes out as 0.00, and 25Mg's coupling and highest NQR line as 0.114 and 0.034 MHz. Only Vzz is given as a value, and it shows only that the gradient is near zero, since in a metal so small a one may be mostly the k-mesh's noise."]}, "run_times": {"this_property": ["r²SCAN single point with electric field gradients (4 atoms, 11,664 k-points): 11 s on 16 vCPUs (Intel Xeon).", "r²SCAN single point with electric field gradients (4 atoms, 4,800 k-points): 20 s on 4 vCPUs (Intel Xeon).", "r²SCAN single point (4 atoms, 15×15×15 k-mesh): 21 s on 4 vCPUs (Intel Xeon).", "Together these used 5.7 vCPU-minutes."]}}